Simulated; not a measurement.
{"formula": "In4IBrCl2", "space_group": "P2/m", "property": "orbital make-up of the electronic states", "method": {"name": "r²SCAN+rVV10, with Löwdin's projections of the states", "program": "our DFT code", "known_error": "In our tests on 61 crystals, our DFT code and VASP agreed within 0.05 eV on a centre and 1 point on a share nine times in ten, but another choice of orbitals often changes a share by 10 to 60% of itself, and typically moves a centre by 0.1 eV, or by 0.3 for an early metal's d and 0.7 for a metal's p."}, "notes": ["Our DFT code projects the states on free atoms' orbitals, made orthogonal by Löwdin's method, and our own script averages over energy, so counts and shares are approximate.", "A shell's centre is the mean energy of the middle 80% of its filled states, over all its element's atoms, and its marks are the means around their 10% and 90% points. Its count includes its share of the bonds, so a formally empty shell has one too.", "Energies are from the valence-band top, and states are counted down to −17 eV. A shell may have gaps between its marks, so its centre is a mean and needn't be a level. Weight in a distant band can pull a mark far out, and the centre too.", "The shares of the highest filled and the lowest empty state are means over any states that are degenerate with them. Those within 0.3 eV can differ, since a flatter band nearby can outweigh that state.", "The rest of the states lies in shells that aren't named, such as most elements' outer s, or in no orbital, as between the atoms.", "These states are calculated without spin–orbit coupling, which would split Br 4p, I 5p and In 5p."], "caution": "The crystal's structure or ground state is in some doubt; see the notes after the results.", "structure": {"cell": {"a": 5.6, "b": 5.692, "c": 9.575, "beta": 125.44}, "sites": [["In", "2m", 0.1498, 0, 0.7221], ["In", "2n", 0.3312, 0.5, 0.2433], ["I", "1a", 0, 0, 0], ["Br", "1f", 0, 0.5, 0.5], ["Cl", "1e", 0.5, 0.5, 0], ["Cl", "1g", 0.5, 0, 0.5]], "relaxed_in": "r²SCAN+rVV10", "starting_structure": "a calculated one from the Alexandria database"}, "values": {"filled_shells": {"In 5s": {"electrons_per_atom": 1.8, "centre_eV": -3.22, "lower_mark_eV": -5.7, "upper_mark_eV": -0.8}, "In 5p": {"electrons_per_atom": 0.9, "centre_eV": null, "lower_mark_eV": null, "upper_mark_eV": -1.6}, "I 5p": {"electrons_per_atom": 5.1, "centre_eV": -2.8, "lower_mark_eV": -5.1, "upper_mark_eV": -1.0}, "Br 4p": {"electrons_per_atom": 5.3, "centre_eV": -3.25, "lower_mark_eV": -5.2, "upper_mark_eV": -1.5}, "Cl 3p": {"electrons_per_atom": 5.5, "centre_eV": -3.08, "lower_mark_eV": -4.9, "upper_mark_eV": -1.8}}, "shares_within_0.3_eV_of_the_valence_band_top_percent": {"In 5s": 44, "I 5p": 23, "Br 4p": 15, "Cl 3p": 10, "In 5p": 7, "the rest": 1}, "shares_within_0.3_eV_of_the_conduction_band_bottom_percent": {"In 5p": 86, "In 5s": 1, "Br 4p": 1, "Cl 3p": 1, "the rest": 10}, "shares_of_the_highest_filled_state_percent": {"In 5s": 45, "I 5p": 24, "Br 4p": 16, "Cl 3p": 11, "In 5p": 4}, "shares_of_the_lowest_empty_state_percent": {"In 5p": 83, "the rest": 17}}, "ground_state": {"method": "r²SCAN+rVV10", "program": "our DFT code", "energy_above_hull_meV_per_atom": 74, "magnetic_order": "none"}, "notes_on_the_results": {"notes": ["Part of In 5p lies far down, among the s bands, which pull its lower mark down to −14.7 eV, and can pull its centre too, which comes out at −4.97 eV, so neither is given as a value.", "The remaining notes are on the crystal's structure and ground state.", "The crystal's relaxation moved far from the starting structure.", "At its size, the gap in r²SCAN+rVV10 is typically 20 to 40% too narrow, by our tests, and can be under half the real one."]}, "run_times": {"this_property": ["Our DFT code, r²SCAN+rVV10 single point with density of states (8 atoms, 100 k-points, 700-point k-mesh for the density of states): 56 s on 16 vCPUs (Intel Xeon)."]}}